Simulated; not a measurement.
{"step": "Hf(MeCp)2(NH2)* → Hf(MeCp)2(NH)* + H*", "abbreviations": {"MeCp": "methylcyclopentadienyl, C6H7"}, "face": "HfN(100)", "about": "Part of a network of reactions for the thermal atomic layer deposition of HfN on itself. The slab was cut from the crystal at rev-vdW-DF2's lattice (a = 4.529 Å), and is 6.9 Å thick, with its lowest 50% of atoms held and Hf and N outermost. In rev-vdW-DF2 it had the lowest surface energy of 6 endings with the film's own formula, of 6 low-index faces that aren't polar, each in its smallest cell. In rev-vdW-DF2's tests of this slab with Cl, CO and an adatom, a finer k-mesh than the energies' moved an energy of adsorption by up to 0.02 eV (1.1%), a wider cell (where the site was the same) by 0.01 eV (0.6%), and more held layers by 0.07 eV (3.0%), where the percentages are of those energies' mean size. Its low work function can bring the program's warning of density in the vacuum, but 7.5 Å more vacuum moved the energies of NH₃, NH₂ and Br by at most 0.001 eV (0.1% of their binding). Vibrations are taken on a rigid slab, so by the reduced mass the stretch of a bond to one of its N, other than H's, can be a quarter or more too low.", "method": "Plane-wave PAW DFT in our DFT code. rev-vdW-DF2 made the structures and vibrations, from starts that learned potentials proposed, and r²SCAN+rVV10, optB88-vdW and RPBE are single points on those structures. optB88-vdW is close kin to rev-vdW-DF2, so their agreement shows little, and RPBE has no dispersion, so it binds large fragments too weakly. A star marks what is adsorbed. Each fragment is alone in its cell on a clean face, where a film that grows is crowded and rough. Energies are electronic, with no zero-point energy unless they say so. The slab is Hf60N60, with its lowest 60 atoms held, in a cell of 1.54 nm² by 27.5 Å, with a dipole correction. Its k-mesh is 2×2 shifted for structures and 3×3 shifted for energies, which are extrapolated from a Gaussian smearing of 0.2 eV. Each energy had a search for lower electronic states. rev-vdW-DF2's also tested for a magnet, and the other methods have spin only where it found one. Wavenumbers are with the slab held still, so by the reduced mass the stretch of a bond to one of its atoms is too low, by up to about half where that atom is much the lighter. Reactants and products are each at their lowest found, and apart, from runs that aren't among those timed here. Atoms count as bonded within 1.22 times the sum of their covalent radii plus 0.1 Å, and hollows of different stacking aren't told apart.", "search": "The learned potential PET-MAD began 18 scans and 40 guesses with the bonds half made, and refined the lowest, which it also tried at 24 other places. Another learned potential climbed from 32 copies of the lowest tops. DFT tried 4 of the lowest paths, and a lower one may exist. Moves between sites and conformers are taken to be faster than the step. One calculator jumped between all these structures, which is the likely cause of any warning on its trajectory's energy.", "known_errors": ["Against 15 barriers of small molecules on Ru, Rh, Ir and NiAl, derived from measurements (three are those of functionals that match molecular beams, one of them RPBE), the mean absolute error was 0.41 eV (46% of the mean size) in rev-vdW-DF2, 0.50 (55%) in r²SCAN+rVV10, 0.35 (39%) in optB88-vdW and 0.16 (18%) in RPBE. On average rev-vdW-DF2 put the 7 from the gas 0.56 eV (77%) too low, the 5 splittings on the surface 0.29 eV (31%) too low and the 3 recombinations 0.28 eV (22%) too high. In rev-vdW-DF2, 29 differences between them of over 0.2 eV (0.87 on average) were 58% off, and 86% had the right sign. So rev-vdW-DF2 missed our pass mark (0.2 eV and 25%, with differences under 50% off and 85% right in sign). RPBE met it. Trends between faces are barely tested. No measured case had a halogen, a precursor or a large ligand, or was on Mo or a silicide.", "In all 26 whole reactions that were checked against tabulated enthalpies (of metal halides, carbonyls and RuO₄), all four methods put the way from the gaseous precursor to the film too far uphill, by a mean 1.6 to 1.9 eV a molecule (47% to 57% of the mean size). Their spread doesn't show this error, and how it's shared among the steps is unknown.", "A random 162 steps were searched again on PET-MAD alone, about three times as hard and from another seed. In rev-vdW-DF2 its top was over 0.1 eV lower (about 14% of a typical barrier) in 24, and that much higher in 11. Only 10 of the lower ones were converged saddles that lead to the products, and those were at most 0.5 eV lower.", "As a test of the program alone, VASP made r²SCAN+rVV10 single points on the same structures for 1099 steps of smaller fragments without spin. Its barriers differed from our DFT code's by a mean 0.004 eV (0.6% of their mean size), and by at most 0.03."], "outcome": "The top is a saddle that was converged on DFT's forces, with a negative curvature along its mode. DFT relaxations from its two sides gave the structures before and after it. Those could stop at 0.05 eV/Å, so either may be a shelf and no true minimum.", "top_above_the_reactants_eV": {"r²SCAN+rVV10": 1.36, "optB88-vdW": 1.35, "RPBE": 1.37}, "reaction_energy_eV": {"r²SCAN+rVV10": -0.87, "optB88-vdW": -0.77, "RPBE": -0.55, "signs": "agree"}, "rates": {"about": "By transition-state theory, at kT/h over the highest in free energy of the top and the two sides, with no tunnelling, diffusion or count of equivalent paths. Where two fragments meet, a constant is per site, and is to be multiplied by both coverages. The adsorbate's atoms vibrate harmonically on a rigid slab, with imaginary modes and those under 50 cm⁻¹ raised to that, which understates the entropy of what is loosely bound.", "°C": [200, 300, 400], "forward": {"rev-vdW-DF2_zero_point_change_to_the_top_eV": -0.17, "rev-vdW-DF2_prefactor_over_the_top_at_300_°C_per_s": "1.1e+13", "log10_rate_constant_per_s": {"rev-vdW-DF2": [1.1, 3.2, 4.7], "r²SCAN+rVV10": [0.4, 2.7, 4.3], "optB88-vdW": [0.5, 2.7, 4.3], "RPBE": [0.3, 2.6, 4.2], "range": [0.8, 0.6, 0.5], "range_without_RPBE": [0.7, 0.5, 0.4]}}, "backward": {"rev-vdW-DF2_zero_point_change_to_the_top_eV": 0.13, "rev-vdW-DF2_prefactor_over_the_top_at_300_°C_per_s": "6.5e+12", "log10_rate_constant_per_s": {"rev-vdW-DF2": [-8.5, -4.8, -2.2], "r²SCAN+rVV10": [-12.2, -7.9, -4.8], "optB88-vdW": [-11.1, -6.9, -4.0], "RPBE": [-9.0, -5.2, -2.6], "range": [3.7, 3.1, 2.6], "range_without_RPBE": [3.7, 3.1, 2.6]}}}, "in_rev-vdW-DF2": {"apart": {"Hf(MeCp)2(NH2)*": "Hf to 4 Hf and 1 N; C to 1 Hf (×2); H to 1 Hf (×2); N to 1 Hf", "Hf(MeCp)2(NH)*": "Hf to 4 Hf and 1 N; C to 1 Hf (×3); N to 1 Hf", "H*": "H to 1 Hf"}, "along_the_path": {"before": {"eV_against_the_top_on_the_structures_mesh": -1.17, "parting_N28–H30_Å": 1.02, "bonded": "Hf to 4 Hf and 1 N; C to 1 Hf (×2); H to 1 Hf (×2); N to 1 Hf"}, "top": {"eV_against_the_top_on_the_structures_mesh": 0.0, "parting_N28–H30_Å": 1.47, "bonded": "Hf to 4 Hf and 1 N; C to 1 Hf (×2); H to 1 Hf (×2); N to 1 Hf; H to 1 Hf and 1 N"}, "after": {"eV_against_the_top_on_the_structures_mesh": -0.12, "parting_N28–H30_Å": 1.99, "bonded": "Hf to 4 Hf and 1 N; C to 1 Hf (×2); H to 1 Hf (×2); N to 1 Hf; H to 1 Hf and 1 N"}}, "at_the_top": {"bonds_to_the_slab_Å": {"Hf1–N(s)": [2.34], "Hf1–Hf(s)": [3.3, 3.43, 3.45, 3.46], "C13–Hf(s)": [2.68], "H14–Hf(s)": [2.28], "C26–Hf(s)": [2.69], "H27–Hf(s)": [2.27], "N28–Hf(s)": [2.12], "H30–N(s)": [1.23], "H30–Hf(s)": [2.17]}, "own_bonds_Å": {"Hf1–C6": 2.62, "C2–C6": 1.49, "Hf1–C7": 2.61, "C6–C7": 1.4, "Hf1–C9": 2.56, "C7–C9": 1.43, "Hf1–C11": 2.51, "C9–C11": 1.41, "Hf1–C13": 2.5, "C6–C13": 1.44, "C11–C13": 1.45, "Hf1–C19": 2.64, "C15–C19": 1.5, "Hf1–C20": 2.61, "C19–C20": 1.41, "Hf1–C22": 2.53, "C20–C22": 1.43, "Hf1–C24": 2.58, "C22–C24": 1.41, "Hf1–C26": 2.6, "C19–C26": 1.44, "C24–C26": 1.42, "Hf1–N28": 2.13}, "bader_charge_e": -0.27, "bader_charges_e": {"Hf1": 1.85, "C2": 0.04, "C6": -0.07, "C7": -0.13, "C9": -0.14, "C11": -0.2, "C13": -0.34, "C15": 0.03, "C19": -0.11, "C20": -0.12, "C22": -0.16, "C24": -0.13, "C26": -0.31, "N28": -1.42}, "work_function_eV": {"clean": 2.87, "with_it": 2.59}, "d_band_centre_of_the_bonded_atoms_when_clean_eV": 1.44, "largest_move_of_a_slab_atom_Å": 0.2, "wavenumbers_cm-1": "1148i 48 58 78 79 93 100 105 112 126 135 146 166 175 211 233 247 257 303 317 329 343 358 504 529 547 575 588 595 599 626 627 711 747 777 798 814 817 837 843 856 876 896 938 949 953 980 982 1002 1006 1010 1025 1034 1059 1062 1104 1182 1206 1217 1229 1327 1339 1354 1354 1362 1383 1389 1390 1422 1425 1427 1437 1449 1479 1488 2913 2917 2919 2924 2962 2967 2996 3003 3117 3120 3122 3139 3143 3148 3379", "structure_Å": "Hf1 0.00 0.00 2.45; C2 3.42 -0.26 3.80; H3 3.76 0.18 2.84; H4 4.20 -0.97 4.14; H5 3.36 0.55 4.53; C6 2.12 -0.97 3.64; C7 1.09 -1.04 4.59; H8 1.07 -0.49 5.53; C9 0.08 -1.94 4.12; H10 -0.83 -2.22 4.64; C11 0.48 -2.43 2.86; H12 0.03 -3.26 2.32; C13 1.74 -1.79 2.53; H14 2.51 -2.24 1.88; C15 -3.47 -0.81 3.53; H16 -3.16 -1.73 4.05; H17 -3.75 -1.09 2.50; H18 -4.38 -0.44 4.03; C19 -2.40 0.23 3.53; C20 -1.46 0.47 4.56; H21 -1.35 -0.13 5.45; C22 -0.71 1.64 4.25; H23 0.09 2.08 4.85; C24 -1.23 2.18 3.05; H25 -0.89 3.08 2.54; C26 -2.25 1.30 2.58; H27 -3.06 1.58 1.89; N28 1.51 1.45 2.01; H29 1.88 2.06 2.73; H30 2.56 0.95 1.10; Hf(s) -1.27 -2.02 -0.04; Hf(s) 1.87 -1.31 -0.11; Hf(s) -2.06 1.11 -0.09; Hf(s) 0.99 1.98 0.01; N(s) -0.06 -0.06 0.12; N(s) 3.09 0.70 0.02"}}, "notes": ["Whatever has over nine atoms other than H is in a wider cell than the rest. Each energy is taken against its own cell's clean slab."], "doubts": ["Some of these results are doubtful; see the notes after them."], "notes_on_the_results": {"doubts": ["Hf(MeCp)2(NH)* has a ring that lies on the slab, and holds its Hf by only one carbon, so it's well on the way to splitting."]}, "run_times": ["a search for a fragment's poses with the learned potential PET-MAD (150 atoms): 1,696 s on 16 vCPUs (AMD EPYC).", "a search for a step's saddles with the learned potential PET-MAD (150 atoms): 2,032 s on 16 vCPUs (AMD EPYC).", "rev-vdW-DF2 search for a saddle and its ends in our DFT code, with the learned potential PET-MAD choosing the steps, 2 runs (150 atoms): 2,903 to 5,458 s each on 16 vCPUs (Intel Xeon).", "rev-vdW-DF2 relaxation of a slab in our DFT code (120 atoms): 125 s on 16 vCPUs (AMD EPYC).", "a run of our DFT code that needed more memory, 2 runs (120 to 150 atoms): 345 to 594 s each on 16 vCPUs (AMD EPYC, Intel Xeon).", "rev-vdW-DF2 single point on a slab in our DFT code, with a search for lower electronic states, 2 runs (120 to 150 atoms): 629 to 1,102 s each on 32 vCPUs (AMD EPYC, Intel Xeon).", "r²SCAN+rVV10 single point on a slab in our DFT code, with a search for lower electronic states, 2 runs (120 to 150 atoms): 732 to 994 s each on 16 vCPUs (AMD EPYC, Intel Xeon).", "optB88-vdW single point on a slab in our DFT code, with a search for lower electronic states, 2 runs (120 to 150 atoms): 188 to 323 s each on 16 vCPUs (AMD EPYC, Intel Xeon).", "RPBE single point on a slab in our DFT code, with a search for lower electronic states, 2 runs (120 to 150 atoms): 213 to 226 s each on 16 vCPUs (AMD EPYC, Intel Xeon).", "rev-vdW-DF2 single point on a slab in our DFT code, with a search for lower electronic states (120 atoms): 122 s on 16 vCPUs (AMD EPYC).", "searches for saddles and their ends with a learned potential, and not DFT (150 atoms): 25 s on one shared H100.", "rev-vdW-DF2 force constants of an adsorbate by finite differences in our DFT code, 5 runs (150 atoms): 2,210 to 3,558 s each on 16 vCPUs (AMD EPYC, Intel Xeon)."]}